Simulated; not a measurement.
{"formula": "TaGa2", "space_group": "I4_1/amd", "property": "Bader charges", "method": {"name": "r²SCAN, with Bader's analysis of the density", "program": "our DFT code", "known_error": "In our tests on over 100 crystals, our DFT code's and VASP's mean charges of an element differed by 0.01 e in the median, and by about 0.3 e at most, in perchlorates, where our DFT code's match a calculation with all the electrons."}, "notes": ["Sites are numbered by element in the order of the structure's list, and are given only where an element's atoms differ by 0.05 e or more.", "A Bader charge is not an oxidation state: in a salt it's usually smaller, and in an alloy it also counts how the atoms share the space.", "Our own script averages the atoms' charges, and gives any maximum of the density on a bond between two like atoms of a non-metal or metalloid to those atoms.", "Electrons between the atoms, as in an electride, count as an atom's unless the density has a maximum there.", "The values leave out spin–orbit coupling."], "values": {"mean_charges_e": {"Ta": 0.8, "Ga": -0.4}, "charges_of_unlike_sites_e": {"Ga1": -0.35, "Ga2": -0.44}, "mean_basin_volumes_Å3": {"Ta": 16.1, "Ga": 15.9}}, "structure": {"origin_choice": 2, "cell": {"a": 3.819, "c": 26.263}, "sites": [["Ta", "8e", 0, 0.25, 0.3026], ["Ga", "8e", 0, 0.25, 0.1252], ["Ga", "8e", 0, 0.25, 0.7833]], "relaxed_in": "r²SCAN", "starting_structure": "a calculated one from the Alexandria database"}, "ground_state": {"method": "r²SCAN", "program": "our DFT code", "energy_above_hull_meV_per_atom": 83, "magnetic_order": "none"}, "notes_on_the_results": {"notes": ["The remaining notes are on the crystal's structure and ground state.", "Another structure of this formula, one from Alexandria in space group Cmcm, lies 60 meV per atom below the crystal."]}, "run_times": {"this_property": ["Our DFT code, r²SCAN single point with Bader charges (12 atoms, 484 k-points): 68 s on 4 vCPUs (Intel Xeon)."]}}